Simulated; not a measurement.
{"formula": "Zr2In3", "space_group": "Fdd2", "property": "electric field gradients and quadrupole couplings", "method": {"name": "r²SCAN", "program": "dft", "known_error": "In our tests on 74 crystals, 83 quadrupole couplings of various elements lay typically 10% from the measured ones, and within 25% four times in five, though small ones can be far off."}, "notes": ["The gradients are for atoms at rest. Vzz is the tensor's principal value of largest size. A coupling is the size of eQVzz/h, for the isotope's tabulated quadrupole moment Q (Stone, IAEA, INDC(NDS)-0833, 2021). A site's number counts its element's sites in the structure's order.", "Spin–orbit coupling is left out, which can move the gradients at and beside In. In our tests it moved some heavy elements' by next to nothing, and Bi's in Bi₂Se₃ by over half."], "caution": "Some of these results are doubtful; see the notes after them.", "structure": {"cell": {"a": 10.306, "b": 14.66, "c": 5.898}, "sites": [["Zr", "16b", 0.0559, 0.1979, 0], ["In", "8a", 0, 0, 0.0979], ["In", "16b", 0.0624, 0.109, 0.5197]], "relaxed_in": "r²SCAN", "starting_structure": "a calculated one from the Alexandria database"}, "values": {"sites": {"Zr": {"Vzz_1e21_V_per_m2": -3.49, "asymmetry": 0.49, "isotope": "91Zr", "quadrupole_coupling_size_MHz": 14.9, "highest_NQR_line_MHz": 4.27}, "In1": {"Vzz_1e21_V_per_m2": 13.0, "asymmetry": 0.87, "Vzz_axis": "along c", "isotope": "115In", "quadrupole_coupling_size_MHz": 244, "highest_NQR_line_MHz": 38.0}, "In2": {"Vzz_1e21_V_per_m2": 13.8, "asymmetry": 0.74, "Vzz_axis": "at 29° to its shortest bond (to In)", "isotope": "115In", "quadrupole_coupling_size_MHz": 258, "highest_NQR_line_MHz": 41.0}}}, "ground_state": {"method": "r²SCAN", "program": "dft", "energy_above_hull_meV_per_atom": 34, "magnetic_order": "none"}, "notes_on_the_results": {"notes": ["By Löwdin's projections, In1's p orbital along the axis of Vzz holds 0.65 electrons, and the two across it 0.80 each on average; In2's p orbital along the axis of Vzz holds 0.62 electrons, and the two across it 0.83 each on average. These counts move charge from anions to cations, so they compare only between sites with like neighbours, and to about 0.03 electron. In our tests such counts followed large changes of a gradient, but not always those of about 10%.", "At Zr, a coarser mesh of k-points may change the gradient by up to a quarter, or by 0.04 × 10²¹ V/m² where it is small.", "Where the asymmetry is near 1, Vzz's sign and axis say little.", "The remaining notes are on the crystal's structure and ground state.", "The crystal lies 34 meV per atom above another structure of this formula, one from Alexandria in space group P4/m."]}, "run_times": {"this_property": ["r²SCAN single point with electric field gradients, 2 runs (10 atoms): 36 s (1,152 k-points) and 39 s (1,920 k-points) on 16 vCPUs.", "r²SCAN single point (10 atoms, 480 k-points): 1.9 min on 4 vCPUs (Intel Xeon).", "Together these used 28 vCPU-minutes."]}}